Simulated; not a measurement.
{"formula": "RbCrP2O5S2", "space_group": "C2", "property": "electric field gradients and quadrupole couplings", "method": {"name": "r²SCAN", "program": "dft", "known_error": "In our tests on 74 crystals, none a known magnet or with a U, 83 quadrupole couplings lay typically 10% from the measured ones, but small ones can be far off, and in four salts with nearly degenerate d orbitals Fe's Mössbauer splittings were mostly 1.6 to 3 times too large."}, "notes": ["The gradients are for atoms at rest. Vzz is the tensor's principal value of largest size. A coupling is the size of eQVzz/h, for the isotope's tabulated quadrupole moment Q (Stone, IAEA, INDC(NDS)-0833, 2021). A site's number counts its element's sites in the structure's order.", "The gradients are those of the magnetic state, whose order, uneven filling of the orbitals or slight distortion can give a site a gradient or an asymmetry that the structure's symmetry forbids. Where it makes a site's atoms differ, the largest is given. An NQR line leaves out the hyperfine field of that order, which would split it.", "The remaining notes are on the crystal's structure and ground state.", "r²SCAN can choose the wrong magnetic order, or give one to a crystal that really has none."], "caution": "Some of these results are doubtful; see the notes after them.", "structure": {"cell": {"a": 7.35, "b": 8.738, "c": 6.606, "beta": 97.34}, "sites": [["Rb", "2a", 0, 0, 0], ["Cr", "2b", 0, 0.6317, 0.5], ["P", "4c", 0.1988, 0.3065, 0.5666], ["O", "2b", 0, 0.2294, 0.5], ["O", "4c", 0.1654, 0.4696, 0.6317], ["O", "4c", 0.1873, 0.7885, 0.6093], ["S", "4c", 0.1709, 0.6741, 0.2115]], "relaxed_in": "r²SCAN", "starting_structure": "a calculated one from the Open Quantum Materials Database"}, "values": {"sites": {"Rb": {"Vzz_1e21_V_per_m2": -1.12, "asymmetry": 0.96, "Vzz_axis": "at 64° to its shortest bond (to O)", "isotope": "87Rb", "quadrupole_coupling_size_MHz": 3.61, "highest_NQR_line_MHz": 2.06}, "Cr": {"Vzz_1e21_V_per_m2": 2.59, "asymmetry": 0.12, "isotope": "53Cr", "quadrupole_coupling_size_MHz": 9.41, "highest_NQR_line_MHz": 4.72}, "P": {"Vzz_1e21_V_per_m2": 5.43, "asymmetry": 0.41}, "O1": {"Vzz_1e21_V_per_m2": 13.3, "asymmetry": 0.31, "isotope": "17O", "quadrupole_coupling_size_MHz": 8.21, "highest_NQR_line_MHz": 2.42}, "O2": {"Vzz_1e21_V_per_m2": 9.15, "asymmetry": 0.39, "isotope": "17O", "quadrupole_coupling_size_MHz": 5.66, "highest_NQR_line_MHz": 1.65}, "O3": {"Vzz_1e21_V_per_m2": 7.44, "asymmetry": 0.81, "isotope": "17O", "quadrupole_coupling_size_MHz": 4.61, "highest_NQR_line_MHz": 1.26}, "S": {"Vzz_1e21_V_per_m2": 15.6, "asymmetry": 0.69, "isotope": "33S", "quadrupole_coupling_size_MHz": 26.1, "highest_NQR_line_MHz": 14.1}}}, "ground_state": {"method": "r²SCAN", "program": "dft", "energy_above_hull_meV_per_atom": 46, "magnetic_order": "ferromagnetic", "kind_of_order_is_decided_in_this_method": false}, "notes_on_the_results": {"notes": ["Where the asymmetry is near 1, Vzz's sign and axis say little.", "The remaining notes are on the crystal's structure and ground state.", "The magnetic order is undecided, since the lowest states are too close to rank with confidence.", "The gap depends on the order: in r²SCAN and on the same k-points, another state, with opposed spins and no net moment, has a gap that is 0.06 eV wider.", "Without a U, the gap in r²SCAN of a compound with moments on an open d shell can be several times too narrow."]}, "run_times": {"this_property": ["r²SCAN single point with electric field gradients (11 atoms, 196 k-points, spin-polarised): 31 s on 16 vCPUs (Intel Xeon)."]}}